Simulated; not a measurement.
{"formula": "Na4NiU3N8", "space_group": "C2/m", "property": "spin–orbit splittings at the band edges", "method": {"name": "r²SCAN with spin–orbit coupling", "program": "dft", "known_error": "In our tests on 11 semiconductors with no atom heavier than tellurium, r²SCAN's split-off energies were typically 5% under the measured ones (in Carrier and Wei, arXiv:cond-mat/0403409), while its gaps are usually too narrow, and its spin splittings have had only one test against measurement (Sakano et al., arXiv:1205.3005)."}, "notes": ["The bands, and so the gap, were made self-consistent with spin–orbit coupling, with no atom moved.", "The crystal has an inversion, which with time reversal keeps every level twofold, so no band's spins are split.", "Coordinates of k are in the reciprocal axes of the conventional cell.", "The remaining notes are on the crystal's structure and ground state.", "One of its competing phases is an azide, and r²SCAN makes azides too stable beside N₂. So an azide can seem stable though the real one would release energy by giving off N₂.", "In our tests against measurement, r²SCAN bound U₂N₃ too strongly, by 0.12 to 0.15 eV per atom, though it had UN's formation energy right."], "structure": {"cell": {"a": 12.412, "b": 6.444, "c": 6.617, "beta": 122}, "sites": [["Na", "2a", 0, 0, 0], ["Na", "2b", 0, 0.5, 0], ["Na", "4e", 0.25, 0.25, 0], ["Ni", "2c", 0, 0, 0.5], ["U", "2d", 0, 0.5, 0.5], ["U", "4f", 0.25, 0.25, 0.5], ["N", "4i", 0.2738, 0, 0.3061], ["N", "4i", 0.2798, 0, 0.7241], ["N", "8j", 0.0331, 0.2417, 0.3379]], "relaxed_in": "r²SCAN", "starting_structure": "a calculated one from the Alexandria database"}, "values": {"r²SCAN_gap_without_the_coupling_eV": 0.59, "r²SCAN_gap_with_the_coupling_eV": 0.5, "valence_top_at": "near k = (0.06, 0.19, −0.47)", "conduction_bottom_at": "zone-boundary point k = (0, 0, 0.5)", "valence_spin_splitting_meV": 0, "valence_spin_splitting_coefficient_α_eV_Å": 0, "conduction_spin_splitting_meV": 0, "conduction_spin_splitting_coefficient_α_eV_Å": 0}, "ground_state": {"method": "r²SCAN", "program": "dft", "energy_above_hull_meV_per_atom": 81, "magnetic_order": "none"}, "notes_on_the_results": {"notes": ["Without the coupling, neither edge is a threefold level that lies clear of the other bands, so no split-off energy is given.", "The remaining notes are on the crystal's structure and ground state.", "At its size, the gap in r²SCAN is typically 20 to 40% too narrow, by our tests, and can be under half the real one."]}, "run_times": {"this_property": ["r²SCAN+SOC single point with band energies (16 atoms, 72 k-points, with a search for the band edges over many further k-points): 19 s on 16 vCPUs (Intel Xeon)."]}}